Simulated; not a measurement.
{"compound": "Ga(C13H30N3S)(Me)2", "formula": "C15H36GaN3S", "g_per_mol": 360.3, "ligands_with_charges_guessed_from_their_bond_lengths": {"C13H30N3S": "CC(C)(C)N=S(C)(=NC(C)(C)C)[N-]C(C)(C)C, bound by 2 N in the start", "Me": "[CH3-], bound by 1 C in the start"}, "crystal": "This packing is hypothetical. The start is the measured structure of Al(C13H30N3S)(Me)2 (at 173 K, Bernhard Walfort et al., 2001, doi:10.1021/ic0105009; COD 4320428), with its Al replaced by Ga. A real crystal of the compound, if there is one, may pack or join in another way, which would probably make it less volatile. Some of its sites were disordered, and only one of each was kept. As it's used here, it's in P2_1/c and is made of molecules, with 8 C15H36GaN3S in a primitive cell.", "method": "Plane-wave PAW DFT in VASP 6.6.1, at 520 eV, without spin–orbit coupling. rev-vdW-DF2 relaxed the crystal, with its cell and in its starting symmetry unless a mode at Γ proved clearly unstable, and the free molecule. r²SCAN-D4, r²SCAN+rVV10 and, in all but the dearest crystals, PBE0-D4 are single points on those structures. The compound is taken to stay this crystal and to evaporate whole: melting, other crystal forms, the loss of a ligand and decomposition weren't calculated, so a value doesn't show that it can be sublimed. Each molecule is in a cube that keeps it over 9 Å from its images, with a dipole correction. The crystal's k-mesh is 2×1×1 for its energies, in a primitive cell of 10.5×16.3×23.2 Å, and repeats over at least 10.5 Å for its relaxation. PBE0's exact exchange is cut off at 7 Å in both phases. No larger or smaller molecule was tried in the vapour. Its vibrations weren't calculated, so it has no vapour pressure, and the crystal's stability is untested.", "known_errors": ["In a check against measurements, rev-vdW-DF2 met our marks for enthalpies and temperatures, but missed our mark for changes between like compounds. They're mostly halides, carbonyls, cyclopentadienyls and β-diketonates, with no amide or alkoxide. Some vibrations, single points and gases' shapes were redone after its first scores.", "On 69 measured crystals the enthalpy's mean error was 13% in rev-vdW-DF2, 13% in r²SCAN-D4, 19% in r²SCAN+rVV10 and 11% in PBE0-D4, with biases of +8%, +3%, +17% and +3%. Part of that is the measurements', as two of one compound differ by 13% on average, in the 39 that have several. In rev-vdW-DF2 the change between 92 like pairs was off by 14 kJ/mol (81% of its mean size), with the right sign in 40 of the 53 changes of 10 kJ/mol or more.", "On 29, the kelvins at which a measured pressure is reached were off by 8%, 12%, 8% and 12%, in that order of methods, and the pressures by a mean 1.0, 1.6, 1.0 and 1.7 powers of ten. For the 16 metal-organics, hypothetical packings included, log10 of the calculated pressure over the measured one averaged +1.2, +1.9, +0.1 and +2.4, and 9 M(acac)3's entropies of sublimation were 12 to 20% too high, which r²SCAN+rVV10's high enthalpies offset.", "Hypothetical packings were off by 24% in 25 enthalpies and 15% in 6 temperatures, in rev-vdW-DF2. The worst temperature, ZrBr4's, was off by -44%.", "A second DFT program, our DFT code, repeated 44 early crystals' static energies on the same structures. It differed by a mean 1.5% in r²SCAN+rVV10, but was always lower in rev-vdW-DF2: by 4 to 7% for compounds with carbon, and by up to 18% for halides.", "In small crystals, 680 eV (six tested) or finer grids (five) moved the static energies by 0.6% at most. Another 3 Å on the least vacuum and the mesh's least repeat (eleven) moved them by up to 0.3%, or 2% in SbI3. A larger cell for the vibrations moved six crystals' entropies by up to 1.6%, and their lowest optical modes by up to 7%, but in 39 whose first cell had forces of over 0.04 eV/Å it moved the entropy by up to 6%, and in 17 of those a low mode by 10 to 58%. ", "For a random 30 early molecules of over 35 atoms, a longer search of the gas's shapes, from another seed, gained at most 0.6 kJ/mol (0.3% of the static energy). "], "spin": {"net_unpaired_electrons": "0", "about": "No other spin of the crystal's own molecule was calculated."}, "sublimation": [{"change": "Ga(C13H30N3S)(Me)2, crystal → Ga(C13H30N3S)(Me)2, gas", "static_energy_kJ_per_mol": {"rev-vdW-DF2": 110.2, "r²SCAN-D4": 99.4, "r²SCAN+rVV10": 112.8, "PBE0-D4": 96.4, "range": "16.4 kJ/mol, 16% of their mean size"}, "enthalpy_at_298_K_kJ_per_mol_guessed_as_2RT_less": {"rev-vdW-DF2": 105.3, "r²SCAN-D4": 94.5, "r²SCAN+rVV10": 107.8, "PBE0-D4": 91.4, "range": "16.4 kJ/mol, 16% of their mean size"}}], "parts_of_the_first_static_energy_kJ_per_mol": {"parting_the_rigid_molecules_in_rev-vdW-DF2": 114.7, "their_relaxing_in_the_gas_in_rev-vdW-DF2": -4.5, "the_D4_term_of_r²SCAN-D4": 69.3, "the_D4_term_of_PBE0-D4": 106.2}, "in_rev-vdW-DF2": {"mean_bonds_Å": {"relaxed_crystal": {"Ga–N": 2.016, "Ga–C": 1.98}, "gas": {"Ga–N": 2.016, "Ga–C": 1.979}}, "crystal": {"density_g_per_cm3": 1.206, "short_contacts_between_molecules_Å": {"N···H": 2.38, "H···H": 2.0, "C···H": 2.76}, "space_group": "P2_1/c", "hall_symbol": "-P 2ybc", "cell_Å_and_degrees": [10.498, 16.297, 23.211, 90.0, 92.554, 90.0], "fractional_sites": "Ga 0.1316 0.5972 0.6101; Ga 0.3828 0.6695 0.8918; S 0.9121 0.6402 0.6622; S 0.5982 0.6249 0.8367; N 0.7686 0.6541 0.6544; N 0.9770 0.5528 0.6489; N 0.0113 0.6902 0.6246; N 0.7410 0.6073 0.8443; N 0.5383 0.7124 0.8534; N 0.4949 0.5746 0.8721; C 0.7619 0.6547 0.5440; C 0.6243 0.5604 0.5983; C 0.5876 0.7119 0.6029; C 0.9804 0.4061 0.6382; C 0.8290 0.4659 0.7071; C 0.0634 0.4688 0.7309; C 0.0818 0.7978 0.5635; C 0.1278 0.8074 0.6701; C 0.9048 0.8293 0.6288; C 0.6899 0.6449 0.5999; C 0.9607 0.4756 0.6817; C 0.0286 0.7802 0.6229; C 0.1446 0.5693 0.5278; C 0.2833 0.6019 0.6643; C 0.9372 0.6670 0.7370; C 0.8912 0.6959 0.9008; C 0.9164 0.5435 0.8971; C 0.7450 0.6061 0.9546; C 0.6861 0.7975 0.7936; C 0.5744 0.8549 0.8778; C 0.4500 0.8175 0.7868; C 0.3700 0.4665 0.8188; C 0.4076 0.4637 0.9253; C 0.5881 0.4328 0.8623; C 0.8191 0.6137 0.8993; C 0.5640 0.7935 0.8274; C 0.4682 0.4855 0.8684; C 0.2270 0.6750 0.8403; C 0.3828 0.6933 0.9753; C 0.5724 0.6043 0.7611; H 0.8056 0.7157 0.5405; H 0.6939 0.6465 0.5068; H 0.8376 0.6083 0.5412; H 0.6938 0.5112 0.5913; H 0.5514 0.5582 0.5625; H 0.5767 0.5485 0.6388; H 0.5372 0.7064 0.6433; H 0.5174 0.7073 0.5663; H 0.6319 0.7731 0.6021; H 0.9068 0.4084 0.6029; H 0.9760 0.3460 0.6597; H 0.0745 0.4114 0.6191; H 0.8127 0.5112 0.7411; H 0.8233 0.4046 0.7268; H 0.7521 0.4712 0.6737; H 0.1594 0.4748 0.7143; H 0.0571 0.4087 0.7525; H 0.0516 0.5166 0.7637; H 0.1739 0.7666 0.5590; H 0.0969 0.8642 0.5576; H 0.0152 0.7755 0.5290; H 0.0945 0.7953 0.7135; H 0.1469 0.8737 0.6668; H 0.2183 0.7743 0.6656; H 0.8352 0.8156 0.5934; H 0.9267 0.8954 0.6276; H 0.8588 0.8164 0.6696; H 0.0511 0.5721 0.5045; H 0.1840 0.5072 0.5227; H 0.2095 0.6127 0.5074; H 0.3508 0.6486 0.6499; H 0.3342 0.5427 0.6662; H 0.2554 0.6177 0.7081; H 0.9128 0.7322 0.7417; H 0.0387 0.6569 0.7486; H 0.8752 0.6304 0.7641; H 0.9396 0.7058 0.8603; H 0.9644 0.6962 0.9364; H 0.8258 0.7475 0.9076; H 0.8670 0.4839 0.8966; H 0.9839 0.5456 0.9349; H 0.9709 0.5477 0.8577; H 0.6754 0.6562 0.9580; H 0.8127 0.6093 0.9923; H 0.6934 0.5475 0.9564; H 0.7022 0.8616 0.7810; H 0.6785 0.7609 0.7536; H 0.7697 0.7766 0.8195; H 0.5837 0.9182 0.8616; H 0.6581 0.8408 0.9063; H 0.4889 0.8520 0.9036; H 0.3608 0.8176 0.8100; H 0.4388 0.7741 0.7504; H 0.4639 0.8794 0.7690; H 0.2827 0.5029 0.8236; H 0.3440 0.4009 0.8194; H 0.4068 0.4804 0.7763; H 0.4754 0.4743 0.9620; H 0.3791 0.3987 0.9256; H 0.3216 0.5012 0.9314; H 0.6383 0.4470 0.8229; H 0.5610 0.3675 0.8609; H 0.6558 0.4417 0.8994; H 0.2512 0.6667 0.7950; H 0.1786 0.7346 0.8444; H 0.1588 0.6268 0.8516; H 0.3207 0.6499 0.9972; H 0.3468 0.7557 0.9831; H 0.4796 0.6882 0.9951; H 0.6400 0.6388 0.7356; H 0.5880 0.5384 0.7541; H 0.4730 0.6206 0.7495"}, "gas": {"Ga(C13H30N3S)(Me)2": {"search": "The learned potential OrbMol-v2 relaxed 32 shaken starts, with any groups turned, and no other isomer tried. DFT relaxed the shape that it has in the crystal's start, and the potential's lowest. The second ended lower, by 1.9 kJ/mol.", "ligand_atoms_at_bonding_distance": "Ga has 2 C and 2 N", "dipole_D": 1.58, "structure_Å": "Ga -1.301 -1.246 -0.559; S 0.692 0.634 -0.268; N 1.522 1.468 0.698; N 0.678 -0.975 -0.295; N -0.919 0.722 -0.336; C 0.238 0.767 2.781; C 2.748 0.888 2.732; C 1.414 2.980 2.586; C 1.737 -2.624 1.184; C 3.191 -1.272 -0.373; C 1.610 -2.973 -1.286; C -3.134 1.592 -0.104; C -1.865 2.100 -2.195; C -1.226 3.199 -0.024; C 1.448 1.497 2.180; C 1.811 -1.920 -0.182; C -1.740 1.907 -0.671; C -2.197 -2.047 1.009; C -1.733 -1.709 -2.437; C 1.389 1.226 -1.826; H -0.708 1.203 2.428; H 0.267 0.842 3.880; H 0.238 -0.300 2.509; H 2.819 -0.185 2.509; H 2.794 1.012 3.826; H 3.620 1.391 2.287; H 0.494 3.467 2.238; H 2.271 3.511 2.144; H 1.466 3.077 3.682; H 0.746 -3.084 1.321; H 1.896 -1.913 2.007; H 2.501 -3.414 1.258; H 3.347 -0.421 0.302; H 3.324 -0.929 -1.411; H 3.971 -2.022 -0.173; H 1.624 -2.499 -2.280; H 0.644 -3.487 -1.166; H 2.408 -3.732 -1.245; H -3.553 0.688 -0.575; H -3.825 2.427 -0.299; H -3.079 1.421 0.981; H -0.916 2.418 -2.648; H -2.615 2.876 -2.419; H -2.183 1.163 -2.677; H -1.239 3.114 1.072; H -1.879 4.038 -0.311; H -0.198 3.441 -0.332; H -1.830 -1.595 1.943; H -2.018 -3.132 1.055; H -3.286 -1.894 0.955; H -2.761 -1.407 -2.693; H -1.662 -2.796 -2.597; H -1.045 -1.215 -3.140; H 1.200 2.303 -1.911; H 0.900 0.667 -2.634; H 2.469 1.044 -1.809"}}}, "run_times": ["r²SCAN single point on a molecule, to choose its spin, in VASP (56 atoms): 63 s on 16 vCPUs (AMD EPYC).", "rev-vdW-DF2 relaxation of a crystal and its cell in VASP (448 atoms): 7,431 s on 32 vCPUs (AMD EPYC).", "single points on a crystal, up to r²SCAN+rVV10, in VASP (448 atoms): 2,525 s on 32 vCPUs (AMD EPYC).", "single points on a crystal, up to PBE0, in VASP (448 atoms): 9,334 s on 32 vCPUs (AMD EPYC).", "rev-vdW-DF2 single point on a molecule in its crystal's shape, in VASP, 2 runs (56 atoms): 140 to 160 s each on 16 vCPUs (AMD EPYC).", "a search of a molecule's shapes, with the learned potential OrbMol-v2 (56 atoms): 110 s on 8 vCPUs (Intel Xeon).", "rev-vdW-DF2 relaxation of a molecule in VASP, 2 runs (56 atoms): 460 to 905 s each on 16 vCPUs (AMD EPYC).", "single points on a molecule, up to r²SCAN+rVV10, in VASP (56 atoms): 627 s on 16 vCPUs (Intel Xeon).", "single points on a molecule, up to PBE0, in VASP (56 atoms): 449 s on 16 vCPUs (AMD EPYC)."]}